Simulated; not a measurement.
{"formula": "La2BiS", "space_group": "R-3m", "property": "Bader charges", "method": {"name": "r²SCAN+rVV10, with Bader's analysis of the density", "program": "our DFT code", "known_error": "In our tests on over 100 crystals, our DFT code's and VASP's mean charges of an element differed by 0.01 e in the median, and by about 0.3 e at most, in perchlorates, where our DFT code's match a calculation with all the electrons."}, "notes": ["A Bader charge is not an oxidation state: in a salt it's usually smaller, and in an alloy it also counts how the atoms share the space.", "Our own script averages the atoms' charges, and gives any maximum of the density on a bond between two like atoms of a non-metal or metalloid to those atoms.", "Electrons between the atoms, as in an electride, count as an atom's unless the density has a maximum there.", "The values leave out spin–orbit coupling."], "values": {"mean_charges_e": {"La": 1.55, "Bi": -1.57, "S": -1.54}, "mean_basin_volumes_Å3": {"La": 24.1, "Bi": 43.6, "S": 30.3}}, "structure": {"cell": {"a": 4.419, "c": 21.647}, "sites": [["La", "6c", 0, 0, 0.2412], ["Bi", "3a", 0, 0, 0], ["S", "3b", 0, 0, 0.5]], "relaxed_in": "r²SCAN+rVV10", "starting_structure": "a calculated one from the Alexandria database"}, "ground_state": {"method": "r²SCAN+rVV10", "program": "our DFT code", "energy_above_hull_meV_per_atom": 68, "magnetic_order": "none"}, "run_times": {"this_property": ["Our DFT code, r²SCAN+rVV10 single point with Bader charges (4 atoms, 2,048 k-points): 25 s on 4 vCPUs (AMD EPYC)."]}}